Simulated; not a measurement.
{"formula": "Li3HoEr2Se6", "space_group": "C2/m", "property": "refractive index and optical absorption", "method": {"name": "r²SCAN by independent particles, moved to HSE06's gap, without excitons, local fields, phonons or spin–orbit coupling", "program": "our DFT code", "known_error": "We have no test with 4f electrons held in the core, and in our tests on 54 other crystals with direct gaps over 1.2 eV, it missed the refractive index measured below the gap by 3% on average."}, "notes": ["The 4f electrons of Ho and Er are held in the core, so every transition from or to them is missing, and the real crystal can absorb light below these onsets.", "The onsets share the error of HSE06's gap. In our tests on six semiconductors with 4f electrons in the core, HSE06's gap was narrower than the measured one, mostly an edge of absorption, by 0.35 eV on average and by up to 0.6.", "Coordinates of k are in the reciprocal axes of the conventional cell.", "The remaining notes are on the crystal's structure and ground state.", "Ho and Er are calculated as trivalent, with their 4f electrons held in the core, so those moments and levels are left out. Their PAW files are pslibrary's, regenerated with an added f projector that was set by agreement with VASP.", "The gap in r²SCAN is usually too narrow, but the 4f levels that are left out, above all Pr's and Tb's, can really lie inside a wide gap, and make the real one narrower still."], "caution": "Some of these results are doubtful; see the notes after them.", "structure": {"cell": {"a": 6.97, "b": 12.071, "c": 6.881, "beta": 109.73}, "sites": [["Li", "2a", 0, 0, 0], ["Li", "4g", 0, 0.3336, 0], ["Ho", "2d", 0, 0.5, 0.5], ["Er", "4h", 0, 0.1667, 0.5], ["Se", "4i", 0.2488, 0, 0.7498], ["Se", "8j", 0.2495, 0.1672, 0.2503]], "relaxed_in": "r²SCAN", "starting_structure": "a calculated one from the Alexandria database"}, "values": {"refractive_index_at_long_wavelengths": 2.46, "electronic_permittivity": 6.06, "refractive_index_at_589_nm": 2.62, "refractive_index_at_589_nm_by_polarisation": {"perpendicular to the ab plane": 2.52, "along b": 2.67, "along a": 2.67}, "birefringence_at_long_wavelengths": 0.109, "birefringence_at_589_nm": 0.149, "abbe_number": null, "onset_of_direct_absorption_at_1_per_μm_eV": 3.6, "onset_above_band_gap_eV": 1.19, "onset_of_direct_absorption_at_10_per_μm_eV": 3.66, "direct_absorption_at_589_nm_per_μm": 0, "efficiency_of_an_ideal_solar_cell_0.5_μm_thick_by_direct_absorption_percent": 0.6}, "ground_state": {"method": "r²SCAN", "program": "our DFT code", "energy_above_hull_meV_per_atom": 0, "magnetic_order_without_4f_moments": "none"}, "notes_on_the_results": {"notes": ["Every transition is moved up by 0.43 eV, which makes the least direct gap 3.01 eV, as in HSE06. The band gap in HSE06 is 2.41 eV, and without phonons nothing is absorbed between the two.", "The transition across r²SCAN's least direct gap, at a point near k = (0, 0.78, 0), is forbidden or nearly so: its Kane energy 2|p|²/m is under 0.01 eV. The first transition at that point whose mean Kane energy is 1 eV or more lies 0.70 eV higher.", "Direct absorption that is under 1 per μm, but can still matter in a thick piece, begins at the least direct gap of 3.01 eV.", "The polarisations' onsets lie close together: their spread, from where one reaches 1 per μm to where all do, is 0.01 eV.", "Up to 10 eV, the mean ε₂, smoothed by 0.1 eV, has peaks of 13 at 4.1 eV and 11 at 7.1 eV.", "The mean index rises by 0.1420 from 656 to 486 nm, for an Abbe number of 11.4, which doesn't count, since with phonons the crystal would absorb some of that light across its indirect gap.", "Sunlight (AM1.5G) offers 7.3 mA/cm² above the band gap of 2.41 eV, of which a film 500 nm thick on a mirror, with no reflection at its front, absorbs 0.3 by direct transitions. With only the radiative loss of a perfect absorber with that gap, a film's efficiency would be 0.6%. With so indirect a gap a real film also absorbs with a phonon's help, as silicon does, and could be far more efficient."]}, "run_times": {"this_property": ["Our DFT code, HSE06 single point with band energies (12 atoms, 36 k-points, bands at 3 k-points): 3.2 min on 16 vCPUs (Intel Xeon).", "Our DFT code, r²SCAN single point with independent-particle optics (12 atoms, 4×4×4 k-mesh, 136 bands, k·p interpolation between the k-points): 3.5 min on 4 vCPUs (Intel Xeon).", "Our DFT code, r²SCAN single point with independent-particle optics (12 atoms, 4×4×4 k-mesh, 1 k-point for the optics, 39 empty bands): 52 s on 4 vCPUs (Intel Xeon).", "Together these used 68 vCPU-minutes."]}}